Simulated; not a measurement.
{"material": "amorphous SiO₂/largely crystalline HfO₂ with an oxide layer of 75% Eu and 25% Pr", "family": "dipole layers between amorphous silica and largely crystalline hafnia", "design": {"dopant": "Eu", "codopant": "Pr", "share": 25}, "added_cations_1e14_per_cm2": {"Eu": 5.44, "Pr": 1.81}, "method": "Learned potentials made this structure. NEP89 quenched the two films, and PET-MAD relaxed them, and then, with every mass set to 25 u, melted the middle of the stack at 5000 K, held it at 3200 K for 4.5 ps, cooled it to 1400 K in 9 ps and then to 100 K, and relaxed it. r²SCAN in VASP at 420 eV (PAW, Γ point, dipole correction) then relaxed it for up to 12 steps, towards 0.12 eV/Å. Atoms tagged 0 stayed where the potentials put them, and those tagged 2 moved as one body. A threshold shift is the vacuum step of a blank, which is the same stack with a layer of HfO₂, less this stack's. The learned potential is poor for open 4f shells, so it melted Y in place of Eu, and only the DFT relaxation tells the two apart. There Eu is trivalent, with its 4f electrons held in the core, so their levels are left out of the gap. The learned potential is poor for open 4f shells, so it melted La in place of Pr, and only the DFT relaxation tells the two apart. There Pr is trivalent, with its 4f electrons held in the core, so their levels are left out of the gap. Our DFT code has no PAW file of Eu, Gd or Yb with 4f in the core, so VASP calculated these cells. The undoped ones are our DFT code's.", "check_against_measurements": "This method missed its check: for six elements, differences between mean shifts were 0.32 V off, where 0.25 was allowed and predicting no change gives 0.44. That supports a large change's direction, and not its size. The other quantities are unchecked. No measured shift was compared for Eu. No measured shift was compared for Pr.", "limits": "There is no silicon channel, gate metal or fixed charge, and the layer was put at the interface by hand. The potentials have no explicit long-range electrostatics. PET-MAD's energies favour large dipoles more than r²SCAN's do, so it probably exaggerates differences between layers. The slab's free faces can set its gap. The melt's height is fixed by an assumed volume for each oxide, which the added thickness mostly repeats.", "note": "This is one small glass. Its step scatters from glass to glass by 0.6 to 1.2 V, depending on the layer, so only the mean of many is a prediction. A state's shares are of its weight inside VASP's PAW spheres, and another division would give other shares.", "caution": "Some of these results are doubtful; see the notes after them.", "zero_of_the_shifts": "The blank only adds HfO₂ to HfO₂, which should shift nothing, yet its vacuum step lies 0.26 ± 0.05 V from that of the stack with no layer, for an unknown cause. So the zero of these shifts is unsure by about that much, and those from the blank were mostly more negative than the measured ones.", "threshold_shift_of_all_cells_V": {"mean": -0.383, "standard_error": 0.066, "cells": 128, "mean_from_the_stack_with_no_layer": -0.118}, "r2SCAN": {"vacuum_step_hafnia_less_silica_eV": -0.561, "slab_gap_eV": 4.219, "highest_filled_state_shares": {"O": 0.82, "Si": 0.0, "Hf": 0.04, "Eu": 0.13, "Pr": 0.0}, "lowest_empty_state_shares": {"O": 0.25, "Si": 0.05, "Hf": 0.17, "Eu": 0.45, "Pr": 0.08}, "threshold_shift_V": -0.983, "largest_force_left_eV_per_angstrom": 0.093, "dopants": {"Eu": {"effective_coordination_number": 5.22, "oxygen_bond_angstrom": 2.305, "share_of_its_oxygens_on_Si": 0.4, "share_of_its_oxygens_on_Hf": 0.48}, "Pr": {"effective_coordination_number": 4.77, "oxygen_bond_angstrom": 2.393, "share_of_its_oxygens_on_Si": 0.2, "share_of_its_oxygens_on_Hf": 0.6}}, "Si_O_Si_bridges": 44, "oxygens_on_one_Si": 8, "O_O_bonds": 0}, "structure_from_the_learned_potentials": {"cell_angstrom": [10.5, 10.5, 29.0], "elements": "O Si Si Si O O O Si O O O O O O O Si O O Si Si O O Si O O Si O O Si O Si O Si O Si O O O Si O O O O O Si Si O O O Si O O O O Si O O Si O O O O O Si O Si O Si Si Si O O O O O Hf O Hf O O Hf Hf Hf Hf Hf O O O Hf O O O O Hf O Hf O O O O O O O O O O O O O Hf O Hf Hf O Hf Hf O O O O Hf Hf O O O Hf O O Hf O Hf Hf Hf O O O Hf O O O O Hf O O O O O O Eu O O Pr Eu O O Pr Eu O O Eu O O Eu Eu", "tags": "11101010011010101100010010001110100001111110111101101010100001010011101011112111111121212122222122121222122212212221111121112221112222112212212111111111111111111111", "positions_angstrom": [[0.354, 9.075, 13.093], [5.636, 8.725, 9.956], [3.304, 4.509, 12.614], [6.634, 8.382, 7.289], [5.906, 3.029, 12.998], [3.826, 2.789, 8.604], [8.588, 6.592, 16.591], [9.465, 2.589, 8.057], [0.504, 2.255, 7.593], [9.604, 7.037, 13.762], [10.045, 7.672, 10.999], [0.215, 10.23, 7.55], [7.784, 5.092, 14.4], [9.564, 5.928, 5.869], [4.072, 9.384, 9.793], [0.152, 10.073, 5.915], [0.436, 3.075, 11.318], [6.819, 4.896, 11.303], [8.408, 1.641, 5.62], [4.251, 2.934, 7.064], [5.741, 6.997, 7.291], [10.208, 0.671, 11.717], [5.97, 5.375, 7.212], [7.142, 5.053, 6.148], [5.708, 7.07, 10.094], [5.689, 0.572, 5.882], [8.088, 7.968, 6.746], [10.138, 7.206, 8.18], [9.657, 2.086, 11.148], [1.791, 5.122, 12.289], [6.748, 5.785, 9.95], [8.391, 1.663, 7.255], [4.365, 2.748, 10.159], [6.766, 9.087, 8.731], [2.854, 0.858, 5.928], [1.548, 0.157, 5.256], [4.211, 0.313, 5.212], [1.65, 0.526, 9.696], [9.791, 6.695, 9.695], [3.885, 1.333, 10.864], [3.762, 3.912, 11.123], [8.272, 8.905, 12.478], [5.975, 2.669, 10.356], [4.683, 4.481, 6.765], [9.668, 8.15, 12.511], [0.932, 0.041, 12.632], [8.262, 2.602, 11.799], [9.344, 2.071, 9.563], [3.076, 2.492, 6.003], [6.768, 3.274, 11.677], [0.215, 5.4, 10.065], [6.43, 4.784, 8.648], [8.207, 6.407, 9.674], [9.149, 4.119, 7.66], [9.3, 5.396, 13.917], [2.651, 0.53, 7.538], [1.236, 0.943, 13.896], [9.586, 7.378, 6.646], [9.504, 0.503, 5.221], [8.792, 3.213, 5.221], [6.974, 1.133, 5.031], [3.155, 3.359, 13.782], [6.045, 9.573, 6.376], [3.022, 10.5, 10.448], [5.433, 1.809, 6.919], [8.686, 4.574, 6.166], [6.115, 8.301, 13.874], [6.75, 9.35, 12.821], [0.456, 4.675, 11.506], [1.196, 0.878, 8.172], [6.571, 0.319, 13.458], [10.424, 8.464, 5.749], [4.98, 10.474, 20.09], [1.52, 10.441, 19.971], [4.892, 6.705, 16.316], [8.44, 6.747, 18.616], [10.2, 1.29, 22.154], [3.216, 4.109, 19.806], [4.945, 7.918, 20.265], [10.23, 5.58, 18.357], [4.99, 1.431, 18.693], [10.149, 4.157, 19.857], [10.219, 9.457, 19.802], [6.693, 9.294, 19.822], [6.7, 5.069, 23.542], [1.373, 2.675, 20.088], [4.951, 9.021, 23.907], [3.396, 2.713, 18.32], [4.951, 7.653, 22.436], [1.48, 6.675, 16.456], [3.195, 3.819, 21.956], [6.699, 6.537, 22.148], [10.203, 3.818, 21.959], [10.199, 5.068, 23.545], [3.197, 1.289, 22.151], [8.388, 1.526, 18.507], [4.947, 3.772, 23.907], [1.452, 9.018, 23.908], [8.419, 5.262, 20.126], [10.198, 6.537, 22.152], [3.317, 0.16, 18.143], [1.452, 3.771, 23.919], [1.449, 0.96, 23.969], [8.449, 0.964, 23.968], [2.375, 10.107, 11.9], [8.446, 6.216, 23.966], [6.706, 3.816, 21.959], [4.95, 0.962, 23.961], [4.968, 5.194, 19.884], [4.95, 2.403, 22.435], [6.707, 9.066, 21.953], [1.662, 1.441, 18.474], [1.449, 7.652, 22.433], [1.448, 6.214, 23.966], [8.45, 7.655, 22.434], [1.484, 6.661, 18.558], [8.322, 1.844, 16.318], [10.178, 8.136, 18.283], [8.412, 2.658, 20.32], [1.487, 7.937, 20.245], [10.2, 10.315, 23.539], [3.244, 9.27, 19.854], [10.25, 0.56, 18.216], [10.24, 4.68, 15.043], [3.201, 6.538, 22.152], [6.702, 10.318, 23.538], [10.202, 9.067, 21.952], [8.417, 10.473, 19.905], [6.721, 4.09, 19.845], [8.456, 8.002, 20.296], [1.449, 2.405, 22.443], [8.452, 2.407, 22.44], [3.199, 10.314, 23.538], [8.455, 3.772, 23.917], [4.693, 0.519, 15.455], [9.54, 3.203, 18.178], [3.198, 5.067, 23.543], [6.703, 1.289, 22.148], [6.675, 7.929, 18.347], [4.951, 6.214, 23.969], [8.453, 9.021, 23.909], [5.024, 6.614, 18.326], [3.199, 9.066, 21.951], [1.238, 9.623, 16.175], [6.048, 9.388, 11.351], [1.491, 5.204, 20.082], [3.296, 7.978, 18.274], [8.912, 9.726, 15.537], [10.442, 0.841, 15.719], [6.86, 5.337, 18.127], [1.273, 2.386, 16.698], [3.315, 9.116, 16.156], [5.847, 6.271, 14.431], [4.969, 2.665, 20.337], [6.606, 2.718, 18.34], [2.046, 4.429, 15.897], [4.486, 1.511, 13.54], [4.172, 5.693, 13.25], [3.104, 5.365, 18.128], [6.997, 0.172, 15.701], [9.641, 4.968, 12.405], [6.616, 0.193, 18.041], [10.154, 7.98, 15.953], [8.512, 4.324, 16.56]]}, "structure_after_r2SCAN": {"cell_angstrom": [10.5, 10.5, 29.0], "elements": "O Si Si Si O O O Si O O O O O O O Si O O Si Si O O Si O O Si O O Si O Si O Si O Si O O O Si O O O O O Si Si O O O Si O O O O Si O O Si O O O O O Si O Si O Si Si Si O O O O O Hf O Hf O O Hf Hf Hf Hf Hf O O O Hf O O O O Hf O Hf O O O O O O O O O O O O O Hf O Hf Hf O Hf Hf O O O O Hf Hf O O O Hf O O Hf O Hf Hf Hf O O O Hf O O O O Hf O O O O O O Eu O O Pr Eu O O Pr Eu O O Eu O O Eu Eu", "tags": "11101010011010101100010010001110100001111110111101101010100001010011101011112111111121212122222122121222122212212221111121112221112222112212212111111111111111111111", "positions_angstrom": [[0.332, 9.137, 13.024], [5.598, 8.689, 9.888], [3.363, 4.68, 12.5], [6.634, 8.382, 7.289], [5.843, 3.11, 12.984], [3.826, 2.789, 8.604], [8.499, 6.821, 16.255], [9.465, 2.589, 8.057], [0.504, 2.255, 7.593], [9.385, 7.171, 13.493], [10.1, 7.753, 10.877], [0.215, 10.23, 7.55], [7.785, 5.105, 14.16], [9.564, 5.928, 5.869], [4.061, 9.327, 9.587], [0.152, 10.073, 5.915], [0.473, 3.114, 11.288], [6.836, 4.873, 11.274], [8.408, 1.641, 5.62], [4.251, 2.934, 7.064], [5.741, 6.997, 7.291], [10.279, 0.725, 11.71], [5.97, 5.375, 7.212], [7.142, 5.053, 6.148], [5.71, 7.044, 10.053], [5.689, 0.572, 5.882], [8.088, 7.968, 6.746], [10.138, 7.206, 8.18], [9.681, 2.127, 11.146], [1.846, 5.241, 12.13], [6.762, 5.773, 9.943], [8.391, 1.663, 7.255], [4.383, 2.692, 10.147], [6.766, 9.087, 8.731], [2.854, 0.858, 5.928], [1.548, 0.157, 5.256], [4.211, 0.313, 5.212], [1.646, 0.546, 9.679], [9.806, 6.694, 9.666], [3.879, 1.248, 10.789], [3.754, 3.834, 11.118], [8.28, 9.161, 12.137], [5.99, 2.62, 10.368], [4.683, 4.481, 6.765], [9.614, 8.307, 12.319], [1.069, 0.0, 12.459], [8.289, 2.625, 11.825], [9.344, 2.094, 9.568], [3.076, 2.492, 6.003], [6.765, 3.266, 11.697], [0.27, 5.415, 9.946], [6.43, 4.784, 8.648], [8.223, 6.402, 9.686], [9.149, 4.119, 7.66], [9.272, 5.521, 13.705], [2.651, 0.53, 7.538], [1.673, 0.963, 13.576], [9.586, 7.378, 6.646], [9.504, 0.503, 5.221], [8.792, 3.213, 5.221], [6.974, 1.133, 5.031], [3.162, 3.675, 13.791], [6.045, 9.573, 6.376], [3.046, 10.414, 10.31], [5.433, 1.809, 6.919], [8.686, 4.574, 6.166], [6.319, 8.534, 13.82], [6.77, 9.539, 12.636], [0.516, 4.723, 11.395], [1.196, 0.878, 8.172], [6.52, 0.521, 13.185], [10.424, 8.464, 5.749], [5.014, 10.73, 19.768], [1.544, 10.694, 19.645], [4.814, 7.045, 16.074], [8.446, 7.001, 18.261], [10.22, 1.565, 21.788], [3.225, 4.345, 19.466], [4.982, 8.178, 19.917], [10.25, 5.808, 17.977], [5.028, 1.67, 18.363], [10.184, 4.419, 19.51], [10.255, 9.691, 19.458], [6.736, 9.556, 19.489], [6.72, 5.344, 23.177], [1.422, 2.937, 19.756], [4.972, 9.296, 23.542], [3.427, 2.941, 17.996], [4.972, 7.928, 22.071], [1.59, 6.992, 16.169], [3.216, 4.093, 21.591], [6.72, 6.812, 21.782], [10.224, 4.093, 21.594], [10.22, 5.342, 23.18], [3.218, 1.564, 21.786], [8.449, 1.741, 18.223], [4.967, 4.047, 23.542], [1.473, 9.292, 23.543], [8.436, 5.495, 19.718], [10.219, 6.812, 21.787], [3.355, 0.396, 17.86], [1.472, 4.046, 23.554], [1.469, 1.235, 23.604], [8.47, 1.239, 23.602], [2.37, 9.841, 11.669], [8.466, 6.49, 23.601], [6.727, 4.091, 21.594], [4.971, 1.237, 23.596], [4.962, 5.441, 19.581], [4.971, 2.678, 22.07], [6.728, 9.341, 21.588], [1.698, 1.67, 18.163], [1.47, 7.927, 22.068], [1.469, 6.489, 23.601], [8.471, 7.929, 22.069], [1.487, 6.924, 18.254], [8.368, 2.018, 16.064], [10.182, 8.346, 17.955], [8.41, 2.916, 19.976], [1.475, 8.208, 19.908], [10.22, 10.589, 23.174], [3.271, 9.556, 19.534], [10.284, 0.765, 17.906], [10.273, 4.932, 14.84], [3.222, 6.813, 21.786], [6.722, 10.593, 23.173], [10.222, 9.342, 21.587], [8.467, 10.71, 19.603], [6.72, 4.334, 19.504], [8.472, 8.247, 19.944], [1.469, 2.68, 22.078], [8.472, 2.682, 22.075], [3.219, 10.589, 23.173], [8.475, 4.047, 23.552], [4.646, 0.589, 15.296], [9.663, 3.37, 17.892], [3.219, 5.342, 23.178], [6.724, 1.564, 21.783], [6.691, 8.191, 18.017], [4.972, 6.489, 23.604], [8.474, 9.296, 23.544], [5.041, 6.877, 18.085], [3.219, 9.341, 21.586], [1.24, 9.857, 15.911], [5.878, 9.37, 11.294], [1.503, 5.466, 19.738], [3.289, 8.199, 18.036], [8.96, 9.942, 15.158], [10.498, 1.067, 15.369], [6.801, 5.606, 17.818], [1.326, 2.588, 16.398], [3.325, 9.202, 15.932], [5.926, 6.467, 14.286], [5.011, 2.922, 19.976], [6.663, 2.989, 17.972], [2.055, 4.675, 15.718], [4.247, 1.623, 13.445], [4.286, 5.899, 12.946], [3.108, 5.59, 17.815], [7.003, 0.307, 15.436], [9.677, 5.06, 12.225], [6.669, 0.446, 17.793], [10.191, 8.161, 15.59], [8.433, 4.447, 16.346]]}, "notes_on_the_results": {"known_limit": "Where our DFT code holds a lanthanide's 4f shell in the core, it uses pslibrary's PAW files with an added f projector. That projector was set by agreement with VASP, so a repeat in VASP isn't wholly independent. "}, "run_times": ["melt and quench of 2 cells with the learned potential PET-MAD, 64 runs (164 atoms): 2,054 to 5,279 s each on 4 vCPUs (AMD EPYC, Intel Xeon).", "r²SCAN relaxation in VASP, 128 runs (164 atoms): 1,186 to 5,922 s each on 16 vCPUs (AMD EPYC, Intel Xeon).", "HSE06 single point in VASP, 4 runs (164 atoms): 1,214 to 2,394 s each on 16 vCPUs (AMD EPYC)."]}